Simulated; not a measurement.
{"material": "amorphous Zn₁O₀.₇₃N₀.₁₈ on 4H-SiC", "family": "amorphous insulators on GaN and silicon carbide", "design": {"channel": "4H-SiC", "host": "Zn", "guest": null, "share": 0.3, "nitrogen": 0.2}, "what": "one cell of amorphous Zn₁O₀.₇₃N₀.₁₈", "formula": "Zn77N14O56", "method": "Quenched from the melt with the learned potential PET-MAD, which also gave the vibrations, and relaxed with its cell in r²SCAN (our DFT code). The gap with vibrations is from one snapshot, so its difference from the gap at rest is noisy. A gap is at Γ. It passes over one filled level for every 20 anions, and up to as many empty ones that are spread over fewer than ten atoms. The optical permittivity is from r²SCAN in VASP.", "check_against_measurements": {"summary": "Barriers for holes were compared with 18 photoemission values from three groups, mostly of simple oxides on GaN. A change of insulator within one group's values was 0.63 eV off, against 1.03 eV for predicting no change, but among the metal oxides alone it was hardly better than predicting no change. Barriers for electrons failed the same check (1.6 eV off, no better than no change), and oxynitrides, the interface's own dipole and the other properties are unchecked.", "properties": {"barrier for holes": {"bar": "missed, with an error in a change of 0.63 eV, where 0.5 was allowed and predicting no change gives 1.03", "least_change_taken_as_resolved": "0.65 eV"}}, "failed": {"barrier for electrons": "an error in a change of 1.63 eV, against a bar of 0.50 and 1.60 for predicting no change"}}, "known_limit": "Against 12 measured cases on GaN and SiC, ten of this method's conduction edges were within about 0.8 eV, as often high as low. MgO's was about 3 eV too low, and that of an oxide of Al and Ti 1.5 eV too high. So a change in the barrier for electrons between insulators was no better than predicting none.", "caveats": ["By our own rule, a cell is partly crystallised if its cations' strongest Bragg peak is over half a perfect crystal's. Glassy ones have 0.15 to 0.4 of it, and some lie between.", "The hybrid's gaps of these glasses can miss those of real films by about 2 eV either way. Silica's is 9.9 eV against a measured 8.9 (Afanas'ev and Stesmans, 2000), and MgO's barriers on GaN are 2.3 eV for holes and 0.1 for electrons, against a measured 1.2 and 2.8 (Supardan and colleagues, 2019)."], "quench_ps": 15.3, "partly_crystallised": false, "density_g_cm3": 5.061, "optical_permittivity_zz": 5.06, "gap_ev": {"r2scan": 0.873, "hse06": 1.867, "dielectric_dependent_pbe0": 2.144, "dielectric_dependent_pbe0_with_vibrations": 2.137}, "cations": {"Zn": {"anions_around": 3.571, "median_bond_angstrom": 1.972}}, "largest_force_left_ev_angstrom": 0.038, "structure_from_learned_potential": {"lattice_angstrom": [[12.671, 0.0, 0.0], [0.0, 12.671, 0.0], [0.0, 0.0, 12.671]], "sites_fractional": [["O", 0.0221, 0.2004, 0.4332], ["O", 0.3825, 0.7047, 0.0006], ["Zn", 0.3262, 0.3666, 0.5436], ["O", 0.665, 0.589, 0.6641], ["Zn", 0.709, 0.8748, 0.4177], ["Zn", 0.7558, 0.3291, 0.8145], ["Zn", 0.122, 0.4067, 0.1187], ["Zn", 0.9825, 0.8796, 0.4351], ["Zn", 0.1811, 0.5805, 0.7155], ["O", 0.3057, 0.2626, 0.6646], ["Zn", 0.4522, 0.5693, 0.9858], ["O", 0.4863, 0.2457, 0.8244], ["Zn", 0.9164, 0.8685, 0.9894], ["O", 0.2011, 0.0717, 0.5249], ["Zn", 0.5391, 0.0113, 0.3844], ["Zn", 0.3443, 0.4191, 0.0895], ["O", 0.1285, 0.082, 0.0967], ["O", 0.4278, 0.0234, 0.4936], ["O", 0.6666, 0.365, 0.9452], ["Zn", 0.3298, 0.9051, 0.4844], ["O", 0.0141, 0.4724, 0.0319], ["Zn", 0.9206, 0.68, 0.5738], ["Zn", 0.0446, 0.9884, 0.8141], ["O", 0.071, 0.7457, 0.4179], ["Zn", 0.3525, 0.0028, 0.2438], ["Zn", 0.1125, 0.0852, 0.3941], ["O", 0.7043, 0.6288, 0.2377], ["Zn", 0.5754, 0.8858, 0.1892], ["Zn", 0.5827, 0.1359, 0.8127], ["O", 0.8074, 0.505, 0.0409], ["Zn", 0.0797, 0.4899, 0.5421], ["N", 0.4818, 0.5174, 0.8477], ["Zn", 0.6614, 0.4766, 0.0504], ["N", 0.2312, 0.5073, 0.0671], ["O", 0.0712, 0.9507, 0.3251], ["O", 0.046, 0.8819, 0.0797], ["Zn", 0.2267, 0.6765, 0.0405], ["Zn", 0.5688, 0.627, 0.7872], ["Zn", 0.8256, 0.9818, 0.2697], ["N", 0.2609, 0.4821, 0.3356], ["Zn", 0.5258, 0.3813, 0.2022], ["Zn", 0.8203, 0.1045, 0.7496], ["Zn", 0.8012, 0.0447, 0.5334], ["O", 0.9576, 0.1097, 0.8379], ["N", 0.5861, 0.2841, 0.298], ["O", 0.8401, 0.3134, 0.2722], ["Zn", 0.1858, 0.3627, 0.696], ["O", 0.7289, 0.8728, 0.244], ["Zn", 0.7837, 0.6422, 0.746], ["O", 0.2529, 0.1057, 0.3043], ["Zn", 0.9802, 0.6292, 0.3531], ["O", 0.8004, 0.983, 0.6724], ["Zn", 0.3452, 0.7864, 0.2015], ["Zn", 0.4636, 0.2743, 0.6778], ["O", 0.3112, 0.8754, 0.3381], ["Zn", 0.1367, 0.7517, 0.5611], ["Zn", 0.1681, 0.8214, 0.3204], ["Zn", 0.0549, 0.7499, 0.157], ["Zn", 0.8974, 0.3835, 0.9908], ["O", 0.8347, 0.1866, 0.602], ["Zn", 0.1799, 0.1832, 0.1939], ["Zn", 0.8234, 0.6248, 0.9488], ["O", 0.1155, 0.4587, 0.7951], ["O", 0.6906, 0.6739, 0.8729], ["O", 0.5241, 0.7542, 0.6942], ["O", 0.4638, 0.424, 0.6074], ["Zn", 0.4045, 0.5116, 0.717], ["O", 0.8337, 0.9905, 0.0204], ["O", 0.3733, 0.8653, 0.8487], ["Zn", 0.1224, 0.4127, 0.3351], ["Zn", 0.6859, 0.9959, 0.0439], ["O", 0.0099, 0.4842, 0.4046], ["Zn", 0.2959, 0.5542, 0.4642], ["O", 0.3872, 0.6699, 0.4781], ["O", 0.7236, 0.3974, 0.4899], ["O", 0.9083, 0.0953, 0.2302], ["Zn", 0.5046, 0.8826, 0.7657], ["N", 0.583, 0.886, 0.0288], ["O", 0.0148, 0.8728, 0.5899], ["Zn", 0.6994, 0.2289, 0.9953], ["Zn", 0.6498, 0.7303, 0.5969], ["Zn", 0.2071, 0.148, 0.6621], ["Zn", 0.3835, 0.7313, 0.6173], ["Zn", 0.8099, 0.2014, 0.1755], ["O", 0.9522, 0.4171, 0.6061], ["O", 0.4894, 0.7531, 0.2389], ["Zn", 0.7182, 0.3349, 0.3498], ["O", 0.9691, 0.8589, 0.8363], ["O", 0.3212, 0.6401, 0.7248], ["O", 0.3886, 0.3077, 0.1711], ["O", 0.6762, 0.1371, 0.1119], ["Zn", 0.2348, 0.577, 0.2256], ["Zn", 0.3232, 0.1275, 0.443], ["O", 0.8473, 0.9443, 0.4225], ["N", 0.2043, 0.7211, 0.1913], ["O", 0.1737, 0.0166, 0.7461], ["Zn", 0.493, 0.7307, 0.3941], ["N", 0.9407, 0.6744, 0.2139], ["N", 0.2255, 0.4769, 0.5865], ["N", 0.63, 0.7534, 0.451], ["O", 0.0573, 0.6358, 0.626], ["Zn", 0.0237, 0.0077, 0.1823], ["Zn", 0.5621, 0.6275, 0.1928], ["Zn", 0.6721, 0.7853, 0.9701], ["Zn", 0.9927, 0.249, 0.7914], ["Zn", 0.5441, 0.3813, 0.8503], ["O", 0.7264, 0.1687, 0.8502], ["Zn", 0.5205, 0.261, 0.4302], ["Zn", 0.5522, 0.0561, 0.5897], ["Zn", 0.1352, 0.5217, 0.9361], ["O", 0.3291, 0.9151, 0.1048], ["N", 0.1626, 0.6735, 0.8958], ["Zn", 0.3105, 0.7163, 0.8582], ["Zn", 0.9258, 0.5568, 0.1276], ["Zn", 0.3225, 0.347, 0.3011], ["Zn", 0.1895, 0.9475, 0.0709], ["O", 0.3662, 0.2742, 0.4299], ["N", 0.5053, 0.0155, 0.2428], ["Zn", 0.0313, 0.718, 0.8447], ["Zn", 0.9722, 0.2576, 0.5634], ["Zn", 0.8936, 0.872, 0.6936], ["Zn", 0.8011, 0.7407, 0.187], ["Zn", 0.566, 0.1516, 0.2212], ["O", 0.5446, 0.0177, 0.7334], ["O", 0.0842, 0.2436, 0.6769], ["Zn", 0.9644, 0.4769, 0.7513], ["O", 0.6577, 0.3546, 0.7091], ["Zn", 0.278, 0.9039, 0.7422], ["O", 0.853, 0.6168, 0.4528], ["Zn", 0.9758, 0.2539, 0.2999], ["N", 0.1032, 0.3075, 0.2266], ["O", 0.8176, 0.7566, 0.0283], ["Zn", 0.1393, 0.955, 0.5974], ["O", 0.8574, 0.2458, 0.0344], ["Zn", 0.7082, 0.2691, 0.59], ["O", 0.5601, 0.2121, 0.5667], ["Zn", 0.7237, 0.6566, 0.3828], ["N", 0.5245, 0.5049, 0.1115], ["Zn", 0.8965, 0.1151, 0.9764], ["O", 0.6537, 0.0139, 0.4797], ["O", 0.9021, 0.359, 0.8354], ["O", 0.8102, 0.753, 0.645], ["Zn", 0.6175, 0.4606, 0.6033], ["O", 0.9148, 0.6098, 0.8216], ["N", 0.2608, 0.8384, 0.6028], ["Zn", 0.4337, 0.8605, 0.9999], ["Zn", 0.8633, 0.4642, 0.4865]]}, "structure_after_r2scan": {"lattice_angstrom": [[12.317, -0.153, -0.051], [-0.153, 12.854, -0.199], [-0.051, -0.199, 12.702]], "sites_fractional": [["O", 0.023, 0.2071, 0.4354], ["O", 0.3889, 0.7112, 0.9985], ["Zn", 0.3201, 0.3573, 0.5275], ["O", 0.662, 0.5844, 0.6618], ["Zn", 0.7074, 0.8722, 0.426], ["Zn", 0.7453, 0.325, 0.8165], ["Zn", 0.1332, 0.4094, 0.1237], ["Zn", 0.9828, 0.8711, 0.4401], ["Zn", 0.1723, 0.5973, 0.7428], ["O", 0.3039, 0.2622, 0.6506], ["Zn", 0.4457, 0.5739, 0.9705], ["O", 0.4695, 0.2476, 0.8155], ["Zn", 0.9118, 0.8675, 0.9889], ["O", 0.1857, 0.0677, 0.5169], ["Zn", 0.5438, 0.0178, 0.3792], ["Zn", 0.361, 0.4286, 0.0808], ["O", 0.0989, 0.0816, 0.0783], ["O", 0.4214, 0.0325, 0.4804], ["O", 0.6561, 0.3535, 0.9478], ["Zn", 0.3325, 0.9064, 0.4794], ["O", 0.0171, 0.4677, 0.0413], ["Zn", 0.9288, 0.6899, 0.5789], ["Zn", 0.0484, 0.9903, 0.8138], ["O", 0.0786, 0.746, 0.422], ["Zn", 0.3515, 0.0058, 0.2397], ["Zn", 0.0913, 0.0807, 0.389], ["O", 0.6997, 0.6267, 0.2352], ["Zn", 0.582, 0.8891, 0.1869], ["Zn", 0.5628, 0.1377, 0.8087], ["O", 0.8054, 0.4993, 0.04], ["Zn", 0.0889, 0.4962, 0.5551], ["N", 0.4621, 0.51, 0.8334], ["Zn", 0.6555, 0.4703, 0.0483], ["N", 0.239, 0.5113, 0.0674], ["O", 0.0594, 0.9415, 0.3213], ["O", 0.0453, 0.873, 0.0829], ["Zn", 0.2319, 0.6735, 0.0403], ["Zn", 0.5576, 0.6177, 0.7793], ["Zn", 0.8268, 0.9864, 0.2901], ["N", 0.2813, 0.4836, 0.3297], ["Zn", 0.5239, 0.3799, 0.2003], ["Zn", 0.8176, 0.0955, 0.7713], ["Zn", 0.7991, 0.0436, 0.5484], ["O", 0.9627, 0.1085, 0.8477], ["N", 0.5869, 0.2881, 0.2957], ["O", 0.8512, 0.3215, 0.2677], ["Zn", 0.1909, 0.3643, 0.6975], ["O", 0.7326, 0.8731, 0.2512], ["Zn", 0.7807, 0.6348, 0.7501], ["O", 0.2353, 0.0962, 0.2884], ["Zn", 0.9832, 0.6287, 0.3568], ["O", 0.7945, 0.9795, 0.6848], ["Zn", 0.3474, 0.7938, 0.1958], ["Zn", 0.4664, 0.2823, 0.6686], ["O", 0.3132, 0.8798, 0.3325], ["Zn", 0.1519, 0.7492, 0.5631], ["Zn", 0.1674, 0.8209, 0.3175], ["Zn", 0.0546, 0.7432, 0.1566], ["Zn", 0.8981, 0.3785, 0.9938], ["O", 0.8357, 0.1833, 0.6125], ["Zn", 0.1636, 0.1771, 0.1839], ["Zn", 0.8178, 0.6193, 0.954], ["O", 0.1194, 0.459, 0.7982], ["O", 0.6813, 0.6619, 0.8776], ["O", 0.5312, 0.7527, 0.6989], ["O", 0.4641, 0.421, 0.5912], ["Zn", 0.377, 0.5062, 0.6989], ["O", 0.8544, 0.9978, 0.0313], ["O", 0.3785, 0.8717, 0.8504], ["Zn", 0.1329, 0.4298, 0.3413], ["Zn", 0.7009, 0.9992, 0.0475], ["O", 0.0177, 0.4902, 0.4137], ["Zn", 0.3094, 0.5498, 0.466], ["O", 0.383, 0.6798, 0.4761], ["O", 0.7304, 0.392, 0.4909], ["O", 0.912, 0.0965, 0.2428], ["Zn", 0.5156, 0.8823, 0.7646], ["N", 0.5919, 0.8912, 0.0262], ["O", 0.0121, 0.8632, 0.5955], ["Zn", 0.7101, 0.2222, 0.9941], ["Zn", 0.6534, 0.7235, 0.5974], ["Zn", 0.2008, 0.1494, 0.6531], ["Zn", 0.3874, 0.7368, 0.6184], ["Zn", 0.8214, 0.2008, 0.1769], ["O", 0.9563, 0.4199, 0.6101], ["O", 0.4925, 0.7567, 0.2349], ["Zn", 0.7251, 0.3376, 0.3463], ["O", 0.9723, 0.861, 0.8404], ["O", 0.3195, 0.6508, 0.7231], ["O", 0.386, 0.3075, 0.1558], ["O", 0.6837, 0.1391, 0.1137], ["Zn", 0.2467, 0.5812, 0.2279], ["Zn", 0.3076, 0.1241, 0.4308], ["O", 0.8499, 0.945, 0.4368], ["N", 0.2071, 0.7191, 0.1905], ["O", 0.177, 0.022, 0.7415], ["Zn", 0.4922, 0.7342, 0.3887], ["N", 0.9382, 0.6715, 0.2196], ["N", 0.2412, 0.4746, 0.5897], ["N", 0.632, 0.7478, 0.4528], ["O", 0.0669, 0.6393, 0.6287], ["Zn", 0.0061, 0.9922, 0.1801], ["Zn", 0.5534, 0.6272, 0.1864], ["Zn", 0.6665, 0.7804, 0.9666], ["Zn", 0.9873, 0.2445, 0.7947], ["Zn", 0.5305, 0.3807, 0.8524], ["O", 0.7112, 0.1668, 0.8483], ["Zn", 0.5142, 0.2651, 0.4253], ["Zn", 0.5396, 0.0611, 0.586], ["Zn", 0.1379, 0.5173, 0.9419], ["O", 0.3228, 0.9205, 0.099], ["N", 0.1618, 0.6708, 0.8954], ["Zn", 0.3134, 0.7278, 0.8574], ["Zn", 0.9239, 0.5521, 0.1328], ["Zn", 0.3051, 0.334, 0.2825], ["Zn", 0.1808, 0.9507, 0.0663], ["O", 0.355, 0.2665, 0.4123], ["N", 0.5086, 0.0181, 0.2372], ["Zn", 0.027, 0.7214, 0.8526], ["Zn", 0.9708, 0.2605, 0.5673], ["Zn", 0.8899, 0.8714, 0.7003], ["Zn", 0.7991, 0.7409, 0.1895], ["Zn", 0.5673, 0.1553, 0.2186], ["O", 0.5172, 0.0197, 0.7265], ["O", 0.082, 0.2462, 0.6817], ["Zn", 0.9626, 0.4713, 0.7587], ["O", 0.6529, 0.3534, 0.7061], ["Zn", 0.2947, 0.9238, 0.7405], ["O", 0.8564, 0.6187, 0.4588], ["Zn", 0.988, 0.2703, 0.3077], ["N", 0.1256, 0.3127, 0.2335], ["O", 0.8162, 0.7541, 0.0302], ["Zn", 0.141, 0.9498, 0.5962], ["O", 0.8719, 0.239, 0.0348], ["Zn", 0.7109, 0.2667, 0.59], ["O", 0.5594, 0.2116, 0.5575], ["Zn", 0.7268, 0.6539, 0.3803], ["N", 0.516, 0.5022, 0.1044], ["Zn", 0.9528, 0.1141, 0.0046], ["O", 0.6507, 0.0096, 0.4852], ["O", 0.8975, 0.355, 0.8379], ["O", 0.8108, 0.7471, 0.6558], ["Zn", 0.6189, 0.4549, 0.597], ["O", 0.913, 0.6052, 0.8268], ["N", 0.2709, 0.8487, 0.6034], ["Zn", 0.437, 0.8721, 0.9995], ["Zn", 0.8679, 0.47, 0.4932]]}, "run_times": ["r²SCAN and HSE06 on the channel's crystal in our DFT code (8 atoms): 8 s on 16 vCPUs (Intel Xeon).", "melt, quench and vibrations of the glass with PET-MAD, 6 runs (147 atoms): 2,649 to 4,424 s each on 4 vCPUs (AMD EPYC).", "r²SCAN relaxation of the glass in our DFT code, with no result: 371 s on 16 vCPUs (AMD EPYC).", "r²SCAN relaxation of the glass in our DFT code, 5 runs (147 atoms): 238 to 810 s each on 16 vCPUs (AMD EPYC, Intel Xeon).", "levels of the glass in our DFT code, once with HSE06 and twice with dielectric-dependent PBE0, 5 runs (147 atoms): 733 to 990 s each on 16 vCPUs (AMD EPYC).", "melt and quench of the insulator on the channel with PET-MAD, 10 runs (318 atoms): 708 to 2,526 s each on 16 vCPUs (AMD EPYC, Intel Xeon).", "r²SCAN relaxation of the stack in our DFT code, 10 runs (414 atoms): 269 to 983 s each on 16 vCPUs (AMD EPYC, Intel Xeon)."]}